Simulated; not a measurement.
{"formula": "Ga8As7N", "space_group": "F-43m", "property": "pair of antisites", "of": {"defect": "As and Ga on each other's sites", "charge": 0}, "method": {"name": "r²SCAN supercell, relaxed in a fixed cell", "program": "dft", "known_error": "It wasn't checked against measurement; in seven tests a larger cell changed it by up to 0.34 eV, and may change it by more where the two atoms aren't neighbours or leave their sites."}, "notes": ["Two nearby atoms of unlike elements, from among As and Ga, were exchanged in a supercell of 64 atoms that repeats every 11.1 Å, and all atoms were relaxed in the fixed cell.", "An element's sites are numbered in the order in which the structure lists them."], "caution": "Some of these results are doubtful; see the notes after them.", "values": {"energy_to_exchange_two_nearby_atoms_eV": 2.1}, "structure": {"cell": {"a": 11.057}, "sites": [["Ga", "16e", 0.1259, 0.1259, 0.1259], ["Ga", "16e", 0.6107, 0.6107, 0.6107], ["As", "4a", 0, 0, 0], ["As", "24g", 0.501, 0.25, 0.25], ["N", "4b", 0.5, 0.5, 0.5]], "relaxed_in": "r²SCAN", "starting_structure": "an ordered model of a disordered alloy, made by putting other elements into a structure from the Materials Project or the Crystallography Open Database and relaxing it with the learned potential PET-OMat"}, "ground_state": {"method": "r²SCAN", "program": "dft", "energy_above_hull_meV_per_atom": 135, "magnetic_order": "none"}, "notes_on_the_results": {"notes": ["The cheapest pair is As2–Ga1 (2.39 Å), whose exchange takes 2.10 eV.", "The mean distance to the atoms that were nearest to each site goes from 2.44 to 2.42 Å with Ga on As2's site (1 As and 3 Ga) and from 2.40 to 2.43 Å with As on Ga1's site (3 As and 1 Ga).", "The defect shifts the Fermi level of so small a cell, so the energy can lie 0.5 eV above a lone defect's.", "A learned potential (PET-OMat) gave DFT its first guesses, and found no other low minimum by pushing the atoms around this pair, leaving aside any in which it goes back. Also relaxed: As2–Ga2 (2.49 Å), 0.30 eV higher; As1–Ga1 (2.41 Å), 0.49 eV higher. That comparison is only on the relaxation's coarser k-points. A further pair was relaxed only with that potential, which puts As1–Ga2 (4.64 Å) higher, though it can misrank them.", "The remaining notes are on the crystal's structure and ground state.", "The ground state's bands, in r²SCAN, touch or overlap only slightly, and that functional can close a real gap."]}, "run_times": {"this_property": ["The learned potential PET-OMat, relaxations of a supercell with an antisite pair (64 atoms, 4 defect positions): 30 s on 16 vCPUs (AMD EPYC).", "r²SCAN relaxation in a fixed cell, 2 runs (64 atoms, 3×3×3 k-mesh): 2.2 min (4 steps) and 2.3 min (5 steps) on 16 vCPUs (Intel Xeon).", "r²SCAN relaxation in a fixed cell (64 atoms, 3×3×3 k-mesh, 5 steps): 4.5 min on 4 vCPUs (AMD EPYC).", "r²SCAN relaxation in a fixed cell (64 atoms, 3×3×3 k-mesh, 4 steps): 6 s on one H100 GPU.", "r²SCAN single point, 2 runs (16 atoms): 20 s (108 k-points) and 32 s (432 k-points) on 4 vCPUs (Intel Xeon).", "r²SCAN single point (64 atoms, 108 k-points): 2.8 min on 16 vCPUs (AMD EPYC).", "Together these used 2.4 vCPU-hours and 6 s of an H100.", "Its runs, timed or not, include those on the perfect crystal."]}}